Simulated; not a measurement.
{"formula": "Na5Ca2Fe3(PO4)6", "space_group": "P1", "property": "electric field gradients and quadrupole couplings", "method": {"name": "r²SCAN+U (U = 2.5 eV on Fe)", "program": "dft", "known_error": "In our tests on 74 crystals, none a known magnet or with a U, 83 quadrupole couplings lay typically 10% from the measured ones, but small ones can be far off, and in four salts with nearly degenerate d orbitals Fe's Mössbauer splittings were mostly 1.6 to 3 times too large."}, "notes": ["The gradients are for atoms at rest. Vzz is the tensor's principal value of largest size. A coupling is the size of eQVzz/h, for the isotope's tabulated quadrupole moment Q (Stone, IAEA, INDC(NDS)-0833, 2021). A site's number counts its element's sites in the structure's order.", "The gradients are those of the magnetic state, whose order, uneven filling of the orbitals or slight distortion can give a site a gradient or an asymmetry that the structure's symmetry forbids. Where it makes a site's atoms differ, the largest is given. An NQR line leaves out the hyperfine field of that order, which would split it.", "The remaining notes are on the crystal's structure and ground state.", "In our tests on oxides, the gap in r²SCAN with a U missed measured ones by 0.5 eV on average, and was about as often too wide as too narrow.", "r²SCAN+U can choose the wrong magnetic order, or give one to a crystal that really has none."], "caution": "Some of these results are doubtful; see the notes after them.", "values": {"sites": {"Na1": {"Vzz_1e21_V_per_m2": -1.46, "asymmetry": 0.39, "Vzz_axis": "at 14° to its shortest bond (to O)", "isotope": "23Na", "quadrupole_coupling_size_MHz": 3.67, "highest_NQR_line_MHz": 1.88}, "Na2": {"Vzz_1e21_V_per_m2": -0.66, "asymmetry": 0.68, "Vzz_axis": "at 30° to its shortest bond (to O)", "isotope": "23Na", "quadrupole_coupling_size_MHz": 1.65, "highest_NQR_line_MHz": 0.886}, "Na3": {"Vzz_1e21_V_per_m2": 1.5, "asymmetry": 0.6, "Vzz_axis": "at 88° to its shortest bond (to O)", "isotope": "23Na", "quadrupole_coupling_size_MHz": 3.78, "highest_NQR_line_MHz": 2.0}, "Na4": {"Vzz_1e21_V_per_m2": -0.58, "asymmetry": 0.43, "Vzz_axis": "at 36° to its shortest bond (to O)", "isotope": "23Na", "quadrupole_coupling_size_MHz": 1.46, "highest_NQR_line_MHz": 0.755}, "Na5": {"Vzz_1e21_V_per_m2": 1.39, "asymmetry": 0.6, "Vzz_axis": "at 82° to its shortest bond (to O)", "isotope": "23Na", "quadrupole_coupling_size_MHz": 3.48, "highest_NQR_line_MHz": 1.84}, "Ca1": {"Vzz_1e21_V_per_m2": 2.61, "asymmetry": 0.66, "isotope": "43Ca", "quadrupole_coupling_size_MHz": 2.58, "highest_NQR_line_MHz": 0.527}, "Ca2": {"Vzz_1e21_V_per_m2": -4.86, "asymmetry": 0.72, "isotope": "43Ca", "quadrupole_coupling_size_MHz": 4.8, "highest_NQR_line_MHz": 0.971}, "Fe1": {"Vzz_1e21_V_per_m2": -3.03, "asymmetry": 0.67}, "Fe2": {"Vzz_1e21_V_per_m2": -4.45, "asymmetry": 0.75}, "Fe3": {"Vzz_1e21_V_per_m2": 1.71, "asymmetry": 0.64}, "P1": {"Vzz_1e21_V_per_m2": -1.67, "asymmetry": 0.36}, "P2": {"Vzz_1e21_V_per_m2": -2.0, "asymmetry": 0.5}, "P3": {"Vzz_1e21_V_per_m2": -1.57, "asymmetry": 0.62}, "P4": {"Vzz_1e21_V_per_m2": -2.07, "asymmetry": 0.25}, "P5": {"Vzz_1e21_V_per_m2": -2.44, "asymmetry": 0.68}, "P6": {"Vzz_1e21_V_per_m2": -3.0, "asymmetry": 0.29}, "O1": {"Vzz_1e21_V_per_m2": 9.39, "asymmetry": 0.38, "isotope": "17O", "quadrupole_coupling_size_MHz": 5.81, "highest_NQR_line_MHz": 1.7}, "O2": {"Vzz_1e21_V_per_m2": 9.94, "asymmetry": 0.66, "isotope": "17O", "quadrupole_coupling_size_MHz": 6.16, "highest_NQR_line_MHz": 1.72}, "O3": {"Vzz_1e21_V_per_m2": 8.86, "asymmetry": 0.37, "isotope": "17O", "quadrupole_coupling_size_MHz": 5.48, "highest_NQR_line_MHz": 1.6}, "O4": {"Vzz_1e21_V_per_m2": 7.71, "asymmetry": 0.26, "isotope": "17O", "quadrupole_coupling_size_MHz": 4.77, "highest_NQR_line_MHz": 1.41}, "O5": {"Vzz_1e21_V_per_m2": 9.24, "asymmetry": 0.38, "isotope": "17O", "quadrupole_coupling_size_MHz": 5.72, "highest_NQR_line_MHz": 1.67}, "O6": {"Vzz_1e21_V_per_m2": 9.12, "asymmetry": 0.15, "isotope": "17O", "quadrupole_coupling_size_MHz": 5.64, "highest_NQR_line_MHz": 1.69}, "O7": {"Vzz_1e21_V_per_m2": 8.98, "asymmetry": 0.48, "isotope": "17O", "quadrupole_coupling_size_MHz": 5.56, "highest_NQR_line_MHz": 1.6}, "O8": {"Vzz_1e21_V_per_m2": 8.34, "asymmetry": 0.12, "isotope": "17O", "quadrupole_coupling_size_MHz": 5.16, "highest_NQR_line_MHz": 1.54}, "O9": {"Vzz_1e21_V_per_m2": 9.39, "asymmetry": 0.44, "isotope": "17O", "quadrupole_coupling_size_MHz": 5.81, "highest_NQR_line_MHz": 1.69}, "O10": {"Vzz_1e21_V_per_m2": 9.82, "asymmetry": 0.94, "isotope": "17O", "quadrupole_coupling_size_MHz": 6.08, "highest_NQR_line_MHz": 1.62}, "O11": {"Vzz_1e21_V_per_m2": 8.36, "asymmetry": 0.1, "isotope": "17O", "quadrupole_coupling_size_MHz": 5.18, "highest_NQR_line_MHz": 1.55}, "O12": {"Vzz_1e21_V_per_m2": 7.71, "asymmetry": 0.11, "isotope": "17O", "quadrupole_coupling_size_MHz": 4.78, "highest_NQR_line_MHz": 1.43}, "O13": {"Vzz_1e21_V_per_m2": 9.32, "asymmetry": 0.5, "isotope": "17O", "quadrupole_coupling_size_MHz": 5.77, "highest_NQR_line_MHz": 1.66}, "O14": {"Vzz_1e21_V_per_m2": 7.86, "asymmetry": 0.33, "isotope": "17O", "quadrupole_coupling_size_MHz": 4.87, "highest_NQR_line_MHz": 1.43}, "O15": {"Vzz_1e21_V_per_m2": 10.1, "asymmetry": 0.36, "isotope": "17O", "quadrupole_coupling_size_MHz": 6.28, "highest_NQR_line_MHz": 1.84}, "O16": {"Vzz_1e21_V_per_m2": 8.05, "asymmetry": 0.1, "isotope": "17O", "quadrupole_coupling_size_MHz": 4.98, "highest_NQR_line_MHz": 1.49}, "O17": {"Vzz_1e21_V_per_m2": 9.16, "asymmetry": 0.61, "isotope": "17O", "quadrupole_coupling_size_MHz": 5.67, "highest_NQR_line_MHz": 1.6}, "O18": {"Vzz_1e21_V_per_m2": 9.09, "asymmetry": 0.29, "isotope": "17O", "quadrupole_coupling_size_MHz": 5.63, "highest_NQR_line_MHz": 1.66}, "O19": {"Vzz_1e21_V_per_m2": 7.96, "asymmetry": 0.09, "isotope": "17O", "quadrupole_coupling_size_MHz": 4.93, "highest_NQR_line_MHz": 1.48}, "O20": {"Vzz_1e21_V_per_m2": 9.25, "asymmetry": 0.47, "isotope": "17O", "quadrupole_coupling_size_MHz": 5.72, "highest_NQR_line_MHz": 1.65}, "O21": {"Vzz_1e21_V_per_m2": 9.15, "asymmetry": 0.42, "isotope": "17O", "quadrupole_coupling_size_MHz": 5.66, "highest_NQR_line_MHz": 1.64}, "O22": {"Vzz_1e21_V_per_m2": 9.19, "asymmetry": 0.58, "isotope": "17O", "quadrupole_coupling_size_MHz": 5.69, "highest_NQR_line_MHz": 1.61}, "O23": {"Vzz_1e21_V_per_m2": 8.34, "asymmetry": 0.06, "isotope": "17O", "quadrupole_coupling_size_MHz": 5.16, "highest_NQR_line_MHz": 1.55}, "O24": {"Vzz_1e21_V_per_m2": 9.24, "asymmetry": 0.38, "isotope": "17O", "quadrupole_coupling_size_MHz": 5.72, "highest_NQR_line_MHz": 1.67}}}, "structure": {"cell": {"a": 6.467, "b": 8.693, "c": 8.999, "alpha": 91.2, "beta": 107.44, "gamma": 106.44}, "sites": [["Na", "1a", 0, 0, 0], ["Na", "1a", 0.0508, 0.7074, 0.2917], ["Na", "1a", 0.2684, 0.4687, 0.5095], ["Na", "1a", 0.509, 0.9563, 0.0363], ["Na", "1a", 0.7923, 0.4905, 0.5044], ["Ca", "1a", 0.5255, 0.2546, 0.7498], ["Ca", "1a", 0.5762, 0.8663, 0.6329], ["Fe", "1a", 0.1097, 0.5835, 0.9452], ["Fe", "1a", 0.4037, 0.3472, 0.0827], ["Fe", "1a", 0.9081, 0.0293, 0.4075], ["P", "1a", 0.0118, 0.2454, 0.7412], ["P", "1a", 0.1363, 0.8396, 0.6847], ["P", "1a", 0.4089, 0.1187, 0.3683], ["P", "1a", 0.5179, 0.6871, 0.2722], ["P", "1a", 0.6298, 0.6269, 0.8922], ["P", "1a", 0.8994, 0.3108, 0.1619], ["O", "1a", 0.053, 0.2246, 0.5821], ["O", "1a", 0.0828, 0.3701, 0.0768], ["O", "1a", 0.1068, 0.7816, 0.8422], ["O", "1a", 0.1566, 0.705, 0.5842], ["O", "1a", 0.1918, -0.0046, 0.3828], ["O", "1a", 0.2239, 0.2268, 0.8683], ["O", "1a", 0.3183, 0.7173, 0.1416], ["O", "1a", 0.3533, 0.9837, 0.7293], ["O", "1a", 0.3623, 0.1509, 0.1934], ["O", "1a", 0.4245, 0.5421, 0.9498], ["O", "1a", 0.4742, 0.2721, 0.4788], ["O", "1a", 0.4618, 0.6891, 0.4229], ["O", "1a", 0.5526, 0.5201, 0.2491], ["O", "1a", 0.5833, 0.541, 0.73], ["O", "1a", 0.5992, 0.037, 0.4123], ["O", "1a", 0.6512, 0.8059, 0.8905], ["O", "1a", 0.6625, 0.2907, 0.0359], ["O", "1a", 0.7385, 0.8165, 0.2726], ["O", "1a", 0.8022, 0.1236, 0.7598], ["O", "1a", 0.8516, 0.6075, 0.0068], ["O", "1a", 0.8912, 0.1374, 0.2045], ["O", "1a", 0.9288, 0.8944, 0.5963], ["O", "1a", 0.9483, 0.4259, 0.3037], ["O", "1a", 0.9786, 0.4147, 0.7592]], "relaxed_in": "r²SCAN+U (U = 2.5 eV on Fe)", "starting_structure": "a calculated one from the Materials Project"}, "ground_state": {"method": "r²SCAN+U", "program": "dft", "energy_above_hull_meV_per_atom": 0, "magnetic_order": "antiferromagnetic"}, "notes_on_the_results": {"notes": ["Where the asymmetry is near 1, Vzz's sign and axis say little."]}, "run_times": {"this_property": ["r²SCAN+U single point with electric field gradients (80 atoms, 45 k-points, spin-polarised): 15 min on 16 vCPUs (Intel Xeon)."]}}